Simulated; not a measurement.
{"formula": "La2O2Se", "space_group": "P-3m1", "property": "Seebeck coefficient against doping and temperature", "of": {"carriers": "electrons"}, "method": {"name": "Boltzmann equation at a constant relaxation time, on r²SCAN's bands with spin–orbit coupling", "program": "The DFT code and BoltzTraP2 26.3.1"}, "notes": ["BoltzTraP2 interpolated the bands from 114 k-points that symmetry leaves distinct, and misses further points near the edges by about 1 meV.", "Each mass is that of one parabolic band with as many electrons and the same conductivity or Seebeck coefficient.", "The values without an axis are for grains of all orientations side by side.", "While one sign of carrier conducts, the coefficient depends on how the relaxation time changes with energy, and not on its length. The second set of values has scattering in proportion to the density of states, which in doped crystals missed measurements by more, nearly always falling short, and sometimes had the wrong sign.", "Doping only moves the Fermi level in the static crystal's bands, which is crude at 10²¹ per cm³. Phonon drag and polarons are left out, and whether the crystal can be so doped or so heated isn't calculated.", "The remaining notes are on the crystal's structure and ground state.", "The gap in r²SCAN is typically 20 to 30% too narrow, by our tests."], "caution": "Some of these results are doubtful; see the notes after them.", "values": {"net_doping_per_cm3": [1e+18, 1e+19, 1e+20, 1e+21], "seebeck_coefficient_microvolt_per_K": {"300 K": [-571, -374, -191, -71], "600 K": [-682, -484, -292, -131], "900 K": [-747, -549, -353, -174]}, "seebeck_coefficient_with_scattering_by_density_of_states_microvolt_per_K": {"300 K": [-496, -301, -128, -9], "600 K": [-599, -401, -210, -51], "900 K": [-662, -464, -269, -95]}, "seebeck_coefficient_by_axis_microvolt_per_K": {"a": {"300 K": [-568, -371, -188, -63], "600 K": [-672, -474, -281, -116], "900 K": [-730, -532, -335, -153]}, "c": {"300 K": [-578, -382, -199, -85], "600 K": [-702, -505, -312, -155], "900 K": [-776, -578, -382, -203]}}, "conductivity_over_relaxation_time_1e18_per_ohm_m_s": {"300 K": [0.028, 0.28, 2.7, 21], "600 K": [0.023, 0.23, 2.2, 19], "900 K": [0.019, 0.19, 1.8, 16]}, "conductivity_over_relaxation_time_by_axis_1e18_per_ohm_m_s": {"a": {"300 K": [0.029, 0.29, 2.8, 21], "600 K": [0.023, 0.23, 2.2, 17], "900 K": [0.017, 0.17, 1.7, 14]}, "c": {"300 K": [0.025, 0.25, 2.5, 22], "600 K": [0.023, 0.23, 2.3, 21], "900 K": [0.021, 0.21, 2.1, 20]}}, "fermi_level_above_the_conduction_band_bottom_eV": {"300 K": [-0.1, -0.04, 0.03, 0.16], "600 K": [-0.27, -0.15, -0.03, 0.13], "900 K": [-0.48, -0.3, -0.12, 0.09]}, "conductivity_mass_in_electron_masses": {"300 K": [1.0, 1.0, 1.1, 1.3], "600 K": [1.2, 1.2, 1.3, 1.5], "900 K": [1.5, 1.5, 1.5, 1.8]}, "seebeck_mass_in_electron_masses": {"300 K": [1.8, 1.8, 1.9, 2.4], "600 K": [2.2, 2.2, 2.2, 2.5], "900 K": [2.4, 2.4, 2.4, 2.5]}, "highest_power_factor_over_relaxation_time_1e10_W_per_m_K2_s": {"300 K": 11, "600 K": 32, "900 K": 48}, "doping_at_that_power_factor_per_cm3": {"300 K": 3e+20, "600 K": 1e+21, "900 K": 1e+21}, "seebeck_coefficient_at_that_power_factor_microvolt_per_K": {"300 K": -122, "600 K": -133, "900 K": -174}, "gap_of_these_bands_eV": 2.64}, "structure": {"cell": {"a": 4.093, "c": 7.172}, "sites": [["La", "2d", "1/3", "2/3", 0.2885], ["O", "2d", "1/3", "2/3", 0.6236], ["Se", "1a", 0, 0, 0]], "relaxed_in": "r²SCAN", "starting_structure": "a measured one from the Crystallography Open Database"}, "ground_state": {"method": "r²SCAN", "program": "dft", "energy_above_hull_meV_per_atom": 0, "magnetic_order": "none"}, "notes_on_the_results": {"notes": ["The bands have a gap of 2.64 eV, against a gap of 2.76 eV without spin–orbit coupling. r²SCAN puts empty f bands too low and filled ones too high, so these results would be unreliable if the narrow f bands of La lay near a band edge, which this calculation doesn't tell.", "Within 0.3 eV of their bottom, the conduction bands have minima at K (2 valleys), at Γ (one valley, 0.03 eV higher) and at M (3 valleys, 0.19 eV higher). Valleys with a barrier of under 15 meV between them count as one.", "The highest power factor is sought among the dopings of 10¹⁷ to 10²¹ per cm³ that give the coefficient the carriers' own sign, and leave the Fermi level within 0.5 eV of the gap. At 900 K it is still rising at one of those limits."], "on_the_method": {"known_error": "In our only tests with gaps over 1 eV in r²SCAN, on three oxides and TiCoSb, whose gaps reach 2.2 eV, it fell short of all 14 measured coefficients, typically by a third."}}, "run_times": {"this_property": ["r²SCAN+SOC single point with band energies, 2 runs (5 atoms, 144 k-points): 7 s (bands at 54 k-points) and 9 s (bands at 92 k-points) on 16 vCPUs (AMD EPYC).", "BoltzTraP2, band interpolation and Boltzmann transport (5 atoms, 5 bands, 114 irreducible k-points): 6 s on 4 vCPUs (AMD EPYC).", "BoltzTraP2, band interpolation and search for valleys (5 atoms, 5 bands, 114 irreducible k-points): 3 s on 4 vCPUs (AMD EPYC).", "Together these used 4.9 vCPU-minutes."]}}